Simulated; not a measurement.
{"material": "amorphous Fe₆₈Si₁₈B₁₄", "nominal_atomic_percent": {"B": 14.0, "Fe": 68.0, "Si": 18.0}, "how_its_cells_were_made": "The learned potential PET-OMat-S 1.0 cooled 4 melts of about 100 atoms (starting temperature 2500 to 2700 K) at 68 to 74 K/ps, with its pressure corrected to DFT's, to 45% of their starting temperature, and then to 300 K in a few ps. VASP, in r²SCAN at one k-point, with collinear spin from a ferromagnetic start, then relaxed each glass's atoms and volume at 0 K. So fast a quench leaves more disorder than a real glass has, and the composition may really crystallise or unmix.", "cell": "Number 3 of 4. One cell's values scatter about the glass's.", "atoms_in_the_cell": {"B": 14, "Fe": 68, "Si": 18}, "structure": {"method": "A learned potential's quench, relaxed in r²SCAN by VASP.", "cubic_cell_side_angstrom": 10.295, "positions_angstrom": {"B": [[2.38, 0.76, 2.37], [1.83, 0.22, 9.46], [2.46, 6.99, 1.99], [8.31, 9.04, 6.4], [0.4, 7.92, 8.97], [6.77, 2.92, 9.89], [7.04, 5.86, 1.89], [1.9, 3.44, 8.5], [1.05, 6.01, 1.28], [7.2, 5.48, 4.5], [4.99, 5.96, 9.9], [0.16, 6.83, 7.64], [4.33, 8.48, 7.94], [3.18, 8.18, 0.99]], "Fe": [[5.9, 4.44, 0.84], [9.63, 4.96, 6.81], [8.32, 4.17, 0.31], [3.26, 10.16, 0.67], [2.68, 4.9, 2.21], [4.4, 0.93, 2.57], [8.05, 4.25, 2.84], [6.35, 9.31, 7.09], [7.17, 9.29, 9.45], [3.68, 3.83, 7.34], [6.84, 0.26, 3.1], [7.67, 3.9, 5.57], [0.74, 1.55, 8.39], [6.67, 2.27, 1.72], [10.01, 6.1, 9.65], [2.55, 10.21, 7.24], [10.03, 3.71, 8.71], [8.09, 6.98, 3.45], [0.79, 6.83, 3.24], [4.65, 1.08, 6.84], [7.75, 3.11, 8.0], [3.95, 6.39, 8.14], [1.32, 4.36, 0.07], [8.24, 10.24, 1.15], [4.66, 7.93, 5.83], [10.04, 2.89, 4.4], [6.13, 7.1, 8.08], [5.86, 4.52, 8.68], [9.41, 5.4, 4.46], [0.92, 6.6, 5.76], [8.62, 7.82, 8.12], [4.68, 10.21, 8.96], [2.43, 2.32, 0.97], [0.72, 0.42, 1.09], [8.49, 1.61, 9.82], [3.68, 4.06, 4.63], [4.91, 2.03, 0.05], [4.88, 8.09, 10.09], [1.29, 8.92, 4.94], [4.76, 6.47, 1.68], [7.52, 6.83, 6.06], [0.92, 8.02, 0.75], [0.86, 1.05, 5.87], [9.99, 9.81, 9.45], [0.21, 4.25, 2.3], [9.05, 0.19, 4.88], [6.88, 8.15, 1.79], [4.61, 8.8, 2.67], [3.68, 4.15, 9.79], [7.06, 1.14, 5.97], [2.19, 2.54, 3.55], [0.24, 9.07, 7.13], [7.14, 8.8, 4.64], [3.01, 0.2, 4.44], [7.11, 6.51, 10.22], [3.31, 6.7, 3.97], [2.8, 6.36, 10.29], [2.46, 8.55, 9.17], [8.65, 0.34, 7.66], [1.3, 3.64, 6.39], [9.23, 1.7, 2.38], [9.21, 6.27, 1.61], [5.18, 2.23, 4.45], [5.69, 4.66, 3.34], [5.43, 5.43, 5.89], [1.71, 5.48, 8.09], [2.09, 9.02, 2.66], [9.54, 8.96, 2.75]], "Si": [[5.78, 3.14, 6.68], [3.02, 5.71, 6.11], [0.01, 2.59, 0.52], [3.18, 1.81, 8.72], [5.74, 6.99, 3.92], [5.26, 10.12, 4.87], [4.32, 3.21, 2.18], [0.69, 0.58, 3.55], [6.53, 1.15, 8.45], [5.77, 10.19, 0.9], [9.48, 7.95, 5.02], [7.95, 5.46, 8.26], [9.4, 2.4, 6.61], [8.87, 8.12, 0.3], [7.67, 2.24, 3.99], [1.43, 4.77, 4.28], [2.93, 2.08, 5.83], [2.41, 7.88, 6.94]]}}, "density": {"method": "The volume that VASP's r²SCAN gave after the learned potential's quench.", "known_error": "Against 31 measured amorphous metals it was 3% high on average, and its root-mean-square error in a change was 9%.", "g_per_cm3": 6.78}}